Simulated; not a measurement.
{"formula": "Ti4MnFe3", "space_group": "P4/mmm", "property": "magnetic moments under pressure", "method": {"name": "r²SCAN, from cells of slightly less and more volume with the shape and atoms relaxed, at 0 K", "program": "dft", "known_error": "In our tests of r²SCAN on three strongly magnetic metals, the net moment's fall with pressure was within 12% of the measured one in two of them, but three times too small in YFe₂, and in 29 crystals whose d ln m/d ln V was 1 or more, another meta-GGA found no magnetic order in half, and typically differed by a factor of two in the rest."}, "notes": ["The remaining notes are on the crystal's structure and ground state.", "r²SCAN puts the magnetic metals Cr, Fe and Co too low in energy beside many of their compounds, so one that has been made can seem unstable, most of all where that element is among its competing phases.", "r²SCAN can give a metal moments that are too large, or that the real one lacks, and can choose the wrong order."], "caution": "Some of these results are doubtful; see the notes after them.", "structure": {"cell": {"a": 2.945, "c": 11.838}, "sites": [["Ti", "2g", 0, 0, 0.1268], ["Ti", "2g", 0, 0, 0.3756], ["Mn", "1c", 0.5, 0.5, 0], ["Fe", "1d", 0.5, 0.5, 0.5], ["Fe", "2h", 0.5, 0.5, 0.2533]], "relaxed_in": "r²SCAN", "starting_structure": "a calculated one from the Alexandria database"}, "values": {"log_moment_slope_with_log_volume": null, "hydrostatic_bulk_modulus_GPa": 168}, "ground_state": {"method": "r²SCAN", "program": "dft", "energy_above_hull_meV_per_atom": 8, "magnetic_order": "antiferromagnetic", "kind_of_order_is_decided_in_this_method": false}, "notes_on_the_results": {"notes": ["With 2% less and more volume (steps of 0.02 in ln V), and the shape and atoms relaxed, in the same magnetic order, the pressure changes by +3.74 and −2.99 GPa, which is a bulk modulus of 168 GPa. Each 1% of volume changes a by 0.32% and c by 0.37%.", "The integral of the spin density's size, which is 0.38 μB per atom, changes by −21.01% when squeezed and by +35.03% when stretched. Those make no single slope, as where the spin state changes. The squeezed side alone gives a d ln m/d ln V of 10.50 and the stretched side 17.51, and neither counts as a result.", "The remaining notes are on the crystal's structure and ground state.", "The magnetic order is undecided, since the lowest states are too close to rank with confidence."]}, "run_times": {"this_property": ["r²SCAN relaxation in a fixed cell, 7 runs (16 atoms, 576 k-points, spin-polarised): from 62 s (2 steps) to 1.9 min (4 steps) on 16 vCPUs (AMD EPYC), summing to 10 min."]}}